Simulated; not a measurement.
{"material": "amorphous Hf₀.₆La₀.₄O₁.₈ on monolayer WSe₂", "family": "amorphous insulators on monolayer channels", "design": {"channel": "WSe2", "host": "Hf", "guest": "La", "share": 0.4, "nitrogen": 0}, "what": "one periodic stack of amorphous Hf₀.₆La₀.₄O₁.₈ and monolayer WSe₂, with two interfaces", "formula": "Hf24La16W12H8O76Se24", "method": "A stack is periodic, with one perfect trigonal prismatic sheet of 12 formula units between the two faces of a film of the insulator. The film was melted and quenched alone by the learned potential PET-MAD, with every mass set to 25 u, and four hydrogens on each face, which extra anions balance (two H₂O in an oxide). Restraints kept it within 21 Å, the anions apart, and each hydrogen on an anion near its face. That potential, with D3's dispersion, laid the sheet on the film and set the stack's height. Then r²SCAN+rVV10 relaxed its atoms for up to about eight steps at Γ, and r²SCAN at one other k-point lined up the sheet and the film's middle by the potentials at their atoms. The insulator's edges are medians over 6 cells of the glass alone, which PET-MAD quenched and r²SCAN relaxed. They are from PBE0 with 1/ε∞ of exact exchange, in one snapshot of PET-MAD's zero-point and 300 K vibrations. The sheet is cut from the 2H crystal, as r²SCAN+rVV10 relaxes that. Its edges are the free sheet's in HSE06, each moved as spin–orbit coupling moves r²SCAN's. The code is our DFT code, but for the crystal, the spin–orbit shifts and the glass's ε∞, which are VASP's.", "check_against_measurements": {"summary": "This method failed its check, against 20 barriers for holes by photoemission on MoS₂ and WS₂ of one or more layers. A change of insulator was 1.31 eV off (root mean square), where 0.5 was allowed and predicting no change gives 1.28. The values were 1.0 eV off, and the worst, one each of TiO₂ and ZnO, 2.5 eV. Three changes of channel on silica were 0.95 eV off, against 0.57. Six conduction edges by internal photoemission were from 0.4 eV too low to 1.4 eV too high. These figures are from before hydrogen was tethered to the anions in the melt. The channel's gap, which the barrier for electrons subtracts, is unchecked, as are the density, the permittivity and the bonds.", "properties": {}}, "caveats": ["The barriers rest on the dipoles of the film's faces, which the potential and the assumed amount of hydrogen set, and the standard errors leave that out. The potential feels no long-range field, and nothing keeps a film unpolarised. So a stack's barriers are for the film's middle, between faces whose own can differ by 2 eV. An insulator that is grown on a sheet may meet it quite differently, and its screening of the sheet's gap isn't included.", "A stack has a gap if r²SCAN gives it over 0.3 eV at its one k-point. The others are averaged in, and the mean is unsound if they are the majority.", "By our own rule, a cell is partly crystallised if its cations' strongest Bragg peak is over half a perfect crystal's. Glassy ones have 0.15 to 0.4 of it, and some lie between.", "The hybrid's gaps of these glasses can miss those of real films by about 2 eV either way. Silica's is 9.9 eV against a measured 8.9 (Afanas'ev and Stesmans, 2000).", "The quick quench leaves defects in some films, such as molecules of water, or silicon with under four anions."], "this_stack": {"electron_barrier_ev": 1.974, "hole_barrier_ev": 2.097, "r2scan_gap_at_one_k_point_ev": 2.222}, "mean_of_all_stacks": {"electron_barrier_ev": 2.407, "hole_barrier_ev": 1.665, "percent_with_a_gap": 100.0}, "partly_crystallised": false, "strongest_bragg_peak_of_the_cations": 0.2, "closest_pair_across_without_hydrogen": {"atoms": "Se–O", "angstrom": 2.85}, "hydrogens_on_no_anion": 0, "quench_ps": 14.7, "structure_from_learned_potential": {"lattice_angstrom": [[11.424, 0.0, 0.0], [-5.712, 9.894, 0.0], [0.0, 0.0, 24.26]], "sites_fractional": [["W", 0.1439, 0.6295, 0.0713], ["Se", 0.8108, 0.2958, 0.0017], ["Se", 0.8103, 0.2953, 0.1378], ["W", 0.3104, 0.9628, 0.0707], ["Se", 0.9783, 0.6294, 0.002], ["Se", 0.9757, 0.6293, 0.1388], ["W", 0.1418, 0.1264, 0.0692], ["Se", 0.8106, 0.7963, 0.0015], ["Se", 0.811, 0.7969, 0.1382], ["W", 0.3103, 0.463, 0.0711], ["Se", 0.9768, 0.1297, 0.0011], ["Se", 0.9788, 0.1294, 0.1386], ["W", 0.4784, 0.7987, 0.0717], ["Se", 0.1449, 0.4631, 0.0025], ["Se", 0.1439, 0.4624, 0.1398], ["W", 0.4764, 0.2939, 0.0698], ["Se", 0.1443, 0.9614, 0.001], ["Se", 0.1433, 0.9626, 0.1388], ["W", 0.6445, 0.6304, 0.0705], ["Se", 0.3096, 0.2959, 0.0022], ["Se", 0.3079, 0.2917, 0.1371], ["W", 0.8108, 0.9635, 0.0702], ["Se", 0.4773, 0.6318, 0.0036], ["Se", 0.4785, 0.6308, 0.1392], ["W", 0.6433, 0.1284, 0.0703], ["Se", 0.3109, 0.7956, 0.0028], ["Se", 0.3102, 0.7965, 0.14], ["W", 0.8107, 0.4627, 0.0699], ["Se", 0.4767, 0.128, 0.0016], ["Se", 0.4775, 0.1296, 0.1391], ["W", 0.9775, 0.7965, 0.0701], ["Se", 0.6431, 0.4627, 0.0018], ["Se", 0.6424, 0.461, 0.1378], ["W", 0.9778, 0.2958, 0.0704], ["Se", 0.6434, 0.9623, 0.0018], ["Se", 0.6458, 0.9647, 0.1396], ["O", 0.5702, 0.9977, 0.6383], ["O", 0.0483, 0.2113, 0.7248], ["O", 0.3039, 0.6706, 0.5493], ["La", 0.2214, 0.281, 0.2694], ["O", 0.5488, 0.4065, 0.3145], ["O", 0.6181, 0.2262, 0.7513], ["O", 0.8381, 0.9317, 0.6567], ["Hf", 0.8467, 0.9629, 0.2977], ["O", 0.9582, 0.5792, 0.469], ["O", 0.9874, 0.3689, 0.5142], ["O", 0.2105, 0.8426, 0.4922], ["Hf", 0.5654, 0.5961, 0.2733], ["O", 0.2507, 0.5939, 0.8739], ["O", 0.1073, 0.4043, 0.2842], ["O", 0.7352, 0.9478, 0.3689], ["O", 0.5637, 0.3534, 0.6552], ["Hf", 0.546, 0.1719, 0.6097], ["Hf", 0.1023, 0.2099, 0.4118], ["La", 0.7644, 0.8196, 0.4523], ["Hf", 0.4472, 0.245, 0.7397], ["O", 0.5169, 0.716, 0.4263], ["O", 0.4694, 0.2493, 0.5527], ["La", 0.4612, 0.4718, 0.4087], ["O", 0.0705, 0.8929, 0.5914], ["Hf", 0.908, 0.3031, 0.3029], ["O", 0.7333, 0.5864, 0.8608], ["O", 0.067, 0.3038, 0.6071], ["O", 0.6528, 0.8145, 0.2725], ["O", 0.274, 0.0834, 0.759], ["O", 0.9549, 0.8137, 0.4681], ["La", 0.3049, 0.672, 0.7856], ["O", 0.1983, 0.5068, 0.7018], ["Hf", 0.0757, 0.762, 0.4305], ["Hf", 0.6487, 0.3419, 0.4779], ["O", 0.4996, 0.7421, 0.651], ["La", 0.1974, 0.6292, 0.3168], ["O", 0.2215, 0.9573, 0.3928], ["O", 0.9466, 0.2404, 0.3846], ["O", 0.9948, 0.7412, 0.3533], ["O", 0.4426, 0.9934, 0.5565], ["La", 0.0024, 0.0545, 0.5751], ["O", 0.1836, 0.8184, 0.2738], ["O", 0.4129, 0.4398, 0.237], ["Hf", 0.1083, 0.9321, 0.3176], ["O", 0.4576, 0.5805, 0.7927], ["O", 0.9111, 0.3965, 0.7349], ["O", 0.7504, 0.6208, 0.2517], ["Hf", 0.7433, 0.4019, 0.7025], ["O", 0.0869, 0.3523, 0.8248], ["Hf", 0.9324, 0.2462, 0.7714], ["O", 0.1709, 0.4081, 0.4387], ["O", 0.3621, 0.4375, 0.6171], ["Hf", 0.3975, 0.8141, 0.6075], ["La", 0.1752, 0.9463, 0.6792], ["La", 0.5254, 0.5772, 0.7035], ["O", 0.9275, 0.0768, 0.8101], ["Hf", 0.7425, 0.1208, 0.4058], ["O", 0.8081, 0.832, 0.5464], ["O", 0.4458, 0.4701, 0.5077], ["O", 0.8825, 0.5988, 0.692], ["O", 0.7843, 0.3078, 0.4381], ["Hf", 0.531, 0.4852, 0.8349], ["O", 0.404, 0.6122, 0.3141], ["La", 0.1665, 0.1716, 0.8037], ["La", 0.3766, 0.7923, 0.4659], ["O", 0.4542, 0.8869, 0.761], ["O", 0.4702, 0.219, 0.4372], ["Hf", 0.6834, 0.817, 0.6073], ["O", 0.6997, 0.1775, 0.3341], ["O", 0.3409, 0.3433, 0.7258], ["O", 0.1393, 0.1566, 0.4856], ["Hf", 0.8511, 0.9504, 0.7398], ["Hf", 0.894, 0.3093, 0.5864], ["O", 0.1764, 0.6465, 0.4119], ["Hf", 0.529, 0.4474, 0.5766], ["O", 0.6422, 0.6519, 0.352], ["O", 0.4273, 0.4802, 0.9003], ["Hf", 0.5433, 0.7888, 0.3482], ["O", 0.8169, 0.0991, 0.5798], ["O", 0.2279, 0.7611, 0.651], ["O", 0.5674, 0.0302, 0.4498], ["O", 0.9755, 0.5036, 0.613], ["O", 0.7354, 0.2657, 0.6466], ["Hf", 0.0036, 0.4438, 0.436], ["O", 0.9587, 0.8971, 0.2637], ["O", 0.6371, 0.4683, 0.7562], ["La", 0.926, 0.6827, 0.556], ["Hf", 0.0742, 0.5804, 0.6864], ["O", 0.7045, 0.4849, 0.5387], ["O", 0.2785, 0.0989, 0.2924], ["Hf", 0.2009, 0.3224, 0.6683], ["O", 0.1754, 0.1439, 0.6422], ["O", 0.7985, 0.0399, 0.4725], ["O", 0.7617, 0.0795, 0.7387], ["O", 0.4216, 0.8634, 0.3535], ["O", 0.6707, 0.4854, 0.4256], ["O", 0.0123, 0.0343, 0.3569], ["O", 0.4254, 0.0911, 0.6782], ["O", 0.106, 0.6884, 0.7567], ["O", 0.9027, 0.1389, 0.2674], ["O", 0.7323, 0.7605, 0.7542], ["O", 0.2626, 0.2897, 0.3657], ["Hf", 0.5753, 0.0418, 0.719], ["O", 0.5693, 0.8435, 0.5461], ["La", 0.4379, 0.0917, 0.3534], ["O", 0.4229, 0.29, 0.821], ["La", 0.2937, 0.0685, 0.4981], ["O", 0.6498, 0.6296, 0.617], ["La", 0.8935, 0.6906, 0.7776], ["Hf", 0.662, 0.0398, 0.5274], ["O", 0.6957, 0.2317, 0.5431], ["O", 0.0077, 0.9188, 0.7505], ["O", 0.9635, 0.4699, 0.3542], ["O", 0.8398, 0.4123, 0.261], ["La", 0.2296, 0.4447, 0.5357], ["La", 0.7914, 0.5336, 0.3407], ["H", 0.5079, 0.3502, 0.2826], ["H", 0.232, 0.8614, 0.2404], ["H", 0.8263, 0.7118, 0.2455], ["H", 0.8, 0.3948, 0.2248], ["H", 0.2277, 0.6226, 0.9074], ["H", 0.1301, 0.4281, 0.8511], ["H", 0.7516, 0.6132, 0.899], ["H", 0.3714, 0.5224, 0.8978]]}, "structure_after_r2scan": {"lattice_angstrom": [[11.424, 0.0, 0.0], [-5.712, 9.894, 0.0], [0.0, 0.0, 24.26]], "sites_fractional": [["W", 0.1078, 0.622, 0.0663], ["Se", 0.775, 0.2889, 0.9969], ["Se", 0.7744, 0.2881, 0.1339], ["W", 0.2744, 0.9566, 0.066], ["Se", 0.9422, 0.6225, 0.9969], ["Se", 0.9415, 0.6225, 0.135], ["W", 0.1065, 0.1207, 0.0654], ["Se", 0.7741, 0.7881, 0.9972], ["Se", 0.7753, 0.7899, 0.1346], ["W", 0.2751, 0.4571, 0.0666], ["Se", 0.9409, 0.1222, 0.9964], ["Se", 0.9414, 0.1217, 0.1345], ["W", 0.4427, 0.7913, 0.0667], ["Se", 0.1086, 0.4555, 0.9974], ["Se", 0.1073, 0.4554, 0.1354], ["W", 0.4416, 0.289, 0.066], ["Se", 0.1079, 0.9552, 0.9966], ["Se", 0.1077, 0.9557, 0.135], ["W", 0.6074, 0.6218, 0.0664], ["Se", 0.2743, 0.2897, 0.9974], ["Se", 0.2725, 0.2868, 0.134], ["W", 0.7745, 0.9562, 0.0656], ["Se", 0.4418, 0.6253, 0.9986], ["Se", 0.4421, 0.6248, 0.1354], ["W", 0.6074, 0.1219, 0.0656], ["Se", 0.2752, 0.7895, 0.9977], ["Se", 0.2746, 0.7896, 0.135], ["W", 0.7752, 0.4562, 0.0656], ["Se", 0.4409, 0.1226, 0.9969], ["Se", 0.4415, 0.1226, 0.135], ["W", 0.942, 0.789, 0.066], ["Se", 0.6077, 0.4556, 0.9972], ["Se", 0.6088, 0.4547, 0.1346], ["W", 0.942, 0.2887, 0.0658], ["Se", 0.6077, 0.9557, 0.9968], ["Se", 0.6096, 0.9575, 0.1353], ["O", 0.5789, 0.9983, 0.64], ["O", 0.0604, 0.2155, 0.7274], ["O", 0.3139, 0.6704, 0.5507], ["La", 0.2554, 0.3055, 0.2746], ["O", 0.5536, 0.4044, 0.3144], ["O", 0.6294, 0.2311, 0.7533], ["O", 0.8475, 0.9326, 0.6579], ["Hf", 0.8549, 0.9632, 0.2987], ["O", 0.9669, 0.5805, 0.47], ["O", 0.9948, 0.3706, 0.5169], ["O", 0.2234, 0.8451, 0.4924], ["Hf", 0.5859, 0.6001, 0.2741], ["O", 0.259, 0.5942, 0.8744], ["O", 0.1196, 0.4079, 0.2841], ["O", 0.7387, 0.9488, 0.3681], ["O", 0.5764, 0.3582, 0.6551], ["Hf", 0.5544, 0.1717, 0.6109], ["Hf", 0.1081, 0.2078, 0.4144], ["La", 0.7807, 0.8272, 0.4512], ["Hf", 0.4567, 0.2477, 0.7424], ["O", 0.5299, 0.7164, 0.4272], ["O", 0.4826, 0.2518, 0.5525], ["La", 0.4728, 0.4745, 0.4106], ["O", 0.0821, 0.8948, 0.5932], ["Hf", 0.9207, 0.3054, 0.3028], ["O", 0.743, 0.5964, 0.8623], ["O", 0.0763, 0.3037, 0.6096], ["O", 0.6599, 0.8106, 0.2726], ["O", 0.2835, 0.0869, 0.7621], ["O", 0.966, 0.8141, 0.4688], ["La", 0.3183, 0.6784, 0.786], ["O", 0.2078, 0.5091, 0.7041], ["Hf", 0.0877, 0.7633, 0.4318], ["Hf", 0.6565, 0.3406, 0.4802], ["O", 0.5099, 0.7441, 0.6513], ["La", 0.2048, 0.6329, 0.3196], ["O", 0.2294, 0.9592, 0.3937], ["O", 0.9549, 0.2395, 0.3841], ["O", 0.0088, 0.7387, 0.3535], ["O", 0.4498, 0.9946, 0.5586], ["La", 0.0134, 0.0556, 0.5781], ["O", 0.1978, 0.824, 0.2754], ["O", 0.4399, 0.4534, 0.2305], ["Hf", 0.115, 0.9325, 0.319], ["O", 0.4676, 0.5841, 0.7932], ["O", 0.9217, 0.398, 0.7358], ["O", 0.7661, 0.6195, 0.2507], ["Hf", 0.7531, 0.4031, 0.7034], ["O", 0.0915, 0.3498, 0.8296], ["Hf", 0.9426, 0.248, 0.7739], ["O", 0.1763, 0.4046, 0.441], ["O", 0.3723, 0.4383, 0.6185], ["Hf", 0.406, 0.8153, 0.6087], ["La", 0.1859, 0.9463, 0.6822], ["La", 0.5394, 0.581, 0.7035], ["O", 0.9382, 0.0782, 0.8119], ["Hf", 0.7509, 0.124, 0.4049], ["O", 0.8181, 0.8353, 0.5465], ["O", 0.4538, 0.4688, 0.5087], ["O", 0.8928, 0.6009, 0.6933], ["O", 0.7935, 0.3092, 0.4392], ["Hf", 0.5412, 0.4909, 0.8358], ["O", 0.4156, 0.5978, 0.3185], ["La", 0.1762, 0.1738, 0.8087], ["La", 0.3893, 0.793, 0.4677], ["O", 0.4678, 0.8936, 0.7619], ["O", 0.4797, 0.2194, 0.4377], ["Hf", 0.6935, 0.8222, 0.6073], ["O", 0.7078, 0.1838, 0.3344], ["O", 0.3548, 0.3485, 0.7272], ["O", 0.146, 0.1565, 0.4883], ["Hf", 0.8617, 0.9529, 0.741], ["Hf", 0.9031, 0.3085, 0.5891], ["O", 0.186, 0.6453, 0.4147], ["Hf", 0.5393, 0.4495, 0.5779], ["O", 0.6649, 0.6574, 0.3535], ["O", 0.4332, 0.4829, 0.9006], ["Hf", 0.5508, 0.7839, 0.3489], ["O", 0.8243, 0.0967, 0.5812], ["O", 0.2373, 0.7618, 0.6525], ["O", 0.5764, 0.0311, 0.4498], ["O", 0.981, 0.5013, 0.6155], ["O", 0.7425, 0.2627, 0.6489], ["Hf", 0.0118, 0.4439, 0.4386], ["O", 0.9647, 0.8943, 0.2651], ["O", 0.6491, 0.473, 0.7577], ["La", 0.9336, 0.6845, 0.5575], ["Hf", 0.0824, 0.5812, 0.6883], ["O", 0.7149, 0.4865, 0.5397], ["O", 0.2833, 0.1007, 0.293], ["Hf", 0.2121, 0.3245, 0.6709], ["O", 0.1869, 0.146, 0.6455], ["O", 0.813, 0.0478, 0.4718], ["O", 0.7735, 0.0822, 0.7402], ["O", 0.4262, 0.854, 0.3534], ["O", 0.6791, 0.4837, 0.4271], ["O", 0.0133, 0.0274, 0.3601], ["O", 0.4365, 0.0958, 0.6803], ["O", 0.1171, 0.6923, 0.7579], ["O", 0.9088, 0.1381, 0.2681], ["O", 0.7407, 0.764, 0.7556], ["O", 0.2718, 0.2856, 0.3706], ["Hf", 0.5888, 0.0478, 0.72], ["O", 0.5786, 0.8484, 0.5463], ["La", 0.4442, 0.0949, 0.3543], ["O", 0.4362, 0.2948, 0.8233], ["La", 0.3023, 0.0692, 0.4996], ["O", 0.6606, 0.634, 0.6162], ["La", 0.9012, 0.6917, 0.7792], ["Hf", 0.6754, 0.0438, 0.5268], ["O", 0.7068, 0.2331, 0.5448], ["O", 0.0163, 0.9185, 0.7517], ["O", 0.975, 0.4695, 0.3557], ["O", 0.8555, 0.4173, 0.2614], ["La", 0.2381, 0.4438, 0.5377], ["La", 0.8021, 0.5315, 0.3438], ["H", 0.526, 0.3524, 0.2806], ["H", 0.251, 0.8717, 0.2437], ["H", 0.8441, 0.7111, 0.2478], ["H", 0.8126, 0.4092, 0.2265], ["H", 0.2291, 0.6185, 0.9071], ["H", 0.143, 0.4336, 0.8514], ["H", 0.7621, 0.634, 0.8989], ["H", 0.3763, 0.5241, 0.8968]]}, "definitions": "The barrier for holes is the channel's valence edge less the insulator's, and that for electrons is the insulator's conduction edge less the channel's. By our own rule, the glass's valence edge passes over one filled level for every 20 anions, which in oxides usually puts it 0.2 to 0.7 eV under the highest, and with nitrogen can put it further. Its conduction edge passes over up to as many empty levels that are spread over fewer than ten atoms.", "run_times": ["r²SCAN and HSE06 on the channel in our DFT code, 2 runs (3 to 12 atoms): 24 to 45 s each on 16 vCPUs (AMD EPYC, Intel Xeon).", "melt, quench and vibrations of the glass with PET-MAD, 6 runs (98 atoms): 1,473 to 1,861 s each on 4 vCPUs (AMD EPYC).", "r²SCAN relaxation of the glass in our DFT code, 6 runs (98 atoms): 194 to 507 s each on 16 vCPUs (AMD EPYC, Intel Xeon).", "levels of the glass in our DFT code, once with HSE06 and twice with dielectric-dependent PBE0, 6 runs (98 atoms): 481 to 1,260 s each on 16 vCPUs (AMD EPYC, Intel Xeon).", "melt and quench of the film with PET-MAD, 16 runs (124 atoms): 1,356 to 2,573 s each on 4 vCPUs (AMD EPYC).", "relaxation of the sheet on the film with PET-MAD and D3, 16 runs (160 atoms): 383 to 1,130 s each on 4 vCPUs (AMD EPYC).", "r²SCAN+rVV10 relaxation of the stack in our DFT code, 16 runs (160 atoms): 116 to 248 s each on 16 vCPUs (AMD EPYC, Intel Xeon)."]}